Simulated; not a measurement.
{"formula": "MgWO4", "space_group": "P2/c", "property": "how the gap and the moments change with volume and pressure", "method": {"name": "a calculation under pressure, starting from the crystal as relaxed in PBE+D3", "program": "our DFT code", "run_in": "PBE+D3", "as_run": ["Our DFT code calculated the response to pressure, in PBE+D3."], "in_general": "The crystal is held at 2% less and more volume, or 1% if its gap is narrow, with its shape and atoms relaxed, in the ground state's own method and magnetic order. The gap is that method's own, and not a hybrid's. No slope counts where the two sides differ widely, as when another band edge or spin state takes over. Our DFT code or VASP gives each cell's forces, stress, moments and levels. Our DFT code relaxes the atoms, and our own scripts do so for VASP, whose stress they correct for its cutoff. They also choose the cells and take differences."}, "values": {"gap's_slope_with_the_logarithm_of_the_volume_in_eV": -0.94, "gap's_slope_with_pressure_in_meV_per_GPa": 6.7, "least_direct_gap's_slope_with_the_logarithm_of_the_volume_in_eV": -1.19, "growth_of_the_moments_for_1%_more_volume_in_%": null, "bulk_modulus_under_hydrostatic_pressure_in_GPa": 141}, "structure": {"cell": {"a": 4.698, "b": 5.71, "c": 4.943, "beta": 90.52}, "sites": [["Mg", "2e", 0, 0.1718, 0.25], ["W", "2f", 0.5, 0.6821, 0.25], ["O", "4g", 0.2427, 0.1225, 0.5994], ["O", "4g", 0.2831, 0.3928, 0.0636]], "relaxed_in": "PBE+D3", "starting_structure": "a measured one from the Crystallography Open Database"}, "notes_on_the_results": {"notes": ["Our DFT code calculated the response to pressure, in PBE+D3.", "Under pressure: with 2% less and more volume (steps of 0.02 in ln V), and the shape and atoms relaxed, the pressure changes by +2.95 and −2.67 GPa, which is a bulk modulus of 141 GPa. Each 1% of volume changes a by 0.36%, b by 0.38% and c by 0.26%.", "The PBE+D3 gap changes by +19 meV when squeezed and by −18 meV when stretched, so dE/d ln V is −0.94 eV and dE/dP is 6.7 meV per GPa.", "The least direct gap changes by +24 meV when squeezed and by −23 meV when stretched, so its dE/d ln V is −1.19 eV and its dE/dP is 8.5 meV per GPa."]}, "run_times": {"this_calculation": ["Our DFT code, PBE+D3 relaxation in a fixed cell, 7 runs (12 atoms, 300 k-points): from 6 s (2 steps) to 50 s (7 steps) on 16 vCPUs (Intel Xeon), summing to 3.5 min.", "Our DFT code, PBE+D3 single point with band energies, 3 runs (12 atoms, 72 k-points): from 7 s (bands at 76 k-points) to 9 s (bands at 97 k-points) on 4 vCPUs (Intel Xeon), summing to 25 s.", "Together these used 58 vCPU-minutes."]}}